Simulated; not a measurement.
{"formula": "K3IrO4", "space_group": "I4/mmm", "property": "a calculation that gave no result", "of": {"calculation": "magnetocrystalline anisotropy", "settings": {"functional": "r2SCAN", "self-consistent": true}}, "method": {"name": "magnetocrystalline anisotropy, for the crystal as relaxed in r²SCAN", "program": "dft"}, "notes": ["The remaining notes are on the crystal's structure and ground state.", "The ground state's two gaps alone don't show whether spin–orbit coupling has inverted the bands.", "The magnetic orders were compared without spin–orbit coupling, which is strong on Ir, and can change which is lowest.", "r²SCAN can choose the wrong magnetic order, or give one to a crystal that really has none."], "caution": "The crystal's structure or ground state is in some doubt; see the notes after the results.", "structure": {"cell": {"a": 6.299, "c": 7.078}, "sites": [["K", "2a", 0, 0, 0], ["K", "4d", 0, 0.5, 0.25], ["Ir", "2b", 0, 0, 0.5], ["O", "8h", 0.2924, 0.2924, 0]], "relaxed_in": "r²SCAN", "starting_structure": "a calculated one from the Alexandria database"}, "ground_state": {"method": "r²SCAN", "program": "dft", "energy_above_hull_meV_per_atom": 0, "magnetic_order": "ferromagnetic", "kind_of_order_is_decided_in_this_method": false}, "notes_on_the_results": {"notes": ["The anisotropy is not settled, since letting the spins cant changes it by more than their canting explains, as where the runs fill the orbitals in different ways. The finest k-mesh has 125 points, with a smearing of 0.05 eV.", "The remaining notes are on the crystal's structure and ground state.", "The magnetic order is undecided, since the lowest states are too close to rank with confidence.", "The gap depends on the order: in r²SCAN and on the same k-points, another state, with opposed spins and no net moment, has a gap that is 0.19 eV wider.", "Without a U, the gap in r²SCAN of a compound with moments on an open d shell can be several times too narrow."]}, "run_times": {"this_calculation": ["r²SCAN single point with force-theorem magnetic anisotropy, stopped by an error (8 atoms, 5×5×5 k-mesh, spin-polarised): 7 s on 16 vCPUs (Intel Xeon).", "r²SCAN single point (8 atoms, 5×5×5 k-mesh, spin-polarised): 12 s on 4 vCPUs (Intel Xeon).", "pymatgen, Ewald sums of magnetic dipoles: 1 s on 4 vCPUs (AMD EPYC).", "r²SCAN+SOC single point, 4 runs (8 atoms, 5×5×5 k-mesh): 45 s to 5.4 min each on 4 vCPUs (Intel Xeon), summing to 11 min.", "Together these used 47 vCPU-minutes."]}}